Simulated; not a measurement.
{"formula": "SrCaSeS", "space_group": "R3m", "property": "dielectric response", "method": {"name": "r²SCAN perturbation theory for the field, and r²SCAN+rVV10 finite displacements for the vibrations, at 0 K", "program": "dft", "known_error": "In our tests against measurements, in r²SCAN, electronic permittivities of main-group and closed-shell compounds were typically 4% too high (65 crystals), and static ones under 20 were 4% off (85, mostly measured at room temperature)."}, "notes": ["The indices and the reflectance, at normal incidence, hold well below the gap and above the vibrations, and the polarisability is by Clausius and Mossotti's relation. A single permittivity is a mean over directions, and the single index and the reflectance follow from the mean electronic permittivity. The principal indices are listed lowest first, and the birefringence is their spread.", "Tensors have x along a and y in the plane of a and b, and a Born tensor is that of the atom at its site's listed position, with a row for each direction of the field.", "The listed frequencies are harmonic, at Γ and transverse, with each degenerate set given once. Stability away from Γ wasn't calculated.", "The static permittivity is for a cell that keeps its shape, so it leaves out any part from a piezoelectric strain.", "The remaining notes are on the crystal's structure and ground state.", "The gap in r²SCAN+rVV10 is typically 20 to 30% too narrow, by our tests."], "values": {"static_permittivity": 10.5, "electronic_permittivity": 4.7, "ionic_permittivity": 5.82, "refractive_index": 2.17, "principal_refractive_indices": [2.167, 2.17, 2.17], "birefringence": 0.002, "reflectance_below_the_gap": 0.136, "electronic_polarisability_Å3_per_formula_unit": 14.0, "static_permittivity_tensor": [[10.5, 0, 0], [0, 10.5, 0], [0, 0, 10.5]], "electronic_permittivity_tensor": [[4.71, 0, 0], [0, 4.71, 0], [0, 0, 4.7]], "born_charges_e": [{"site": "Sr", "mean": 2.37, "tensor": [[2.32, 0, 0], [0, 2.32, 0], [0, 0, 2.47]]}, {"site": "Ca", "mean": 2.32, "tensor": [[2.37, 0, 0], [0, 2.37, 0], [0, 0, 2.22]]}, {"site": "Se", "mean": -2.27, "tensor": [[-2.28, 0, 0], [0, -2.28, 0], [0, 0, -2.26]]}, {"site": "S", "mean": -2.41, "tensor": [[-2.4, 0, 0], [0, -2.4, 0], [0, 0, -2.44]]}], "infrared_active_frequencies_cm-1": [124, 151, 159, 201, 219, 239], "permittivity_that_each_adds": [0.44, 0.41, 1.27, 3.04, 0.14, 0.52], "other_optical_frequencies_cm-1": [], "highest_polar_longitudinal_frequency_cm-1": 300}, "structure": {"cell": {"a": 4.212, "c": 20.676}, "sites": [["Sr", "3a", 0, 0, 0], ["Ca", "3a", 0, 0, 0.4944], ["Se", "3a", 0, 0, 0.2425], ["S", "3a", 0, 0, 0.7513]], "relaxed_in": "r²SCAN+rVV10", "starting_structure": "a calculated one from the Alexandria database"}, "ground_state": {"method": "r²SCAN+rVV10", "program": "dft", "energy_above_hull_meV_per_atom": 30, "magnetic_order": "none"}, "notes_on_the_results": {"notes": ["Of the 5.82 that the ions add to the mean permittivity, 3.04 comes from the vibration at 201 cm⁻¹ (kinetic energy 65% S and 28% Ca), 1.27 from that at 159 cm⁻¹ (55% Se and 41% Sr) and 0.52 from that at 239 cm⁻¹ (65% Ca and 28% S). The lowest vibration that adds 0.1 or more is at 124 cm⁻¹ (57% Sr, 25% Se and 18% Ca), and adds 0.44. The polar vibrations' mean frequency, weighted by what each adds and taken over inverse squares, is 178 cm⁻¹.", "The lowest optical vibration's kinetic energy is 57% Sr, 25% Se and 18% Ca, and the highest one's 65% Ca and 28% S."]}, "run_times": {"this_property": ["r²SCAN+rVV10 finite-difference Γ-point phonons with their ground state (4 atoms, 108 k-points): 62 s on 4 vCPUs (Intel Xeon).", "r²SCAN DFPT permittivity and Born charges with their ground state (4 atoms, 108 k-points, further k-points of its own for the field's response): 21 s on 4 vCPUs (AMD EPYC).", "Together these used 5.5 vCPU-minutes."]}}